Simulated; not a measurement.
{"formula": "NaPdPSe4", "space_group": "I4/mcm", "property": "Bader charges", "method": {"name": "r²SCAN+rVV10, with Bader's analysis of the density", "program": "our DFT code", "known_error": "In our tests on over 100 crystals, our DFT code's and VASP's mean charges of an element differed by 0.01 e in the median, and by about 0.3 e at most, in perchlorates, where our DFT code's match a calculation with all the electrons."}, "notes": ["A Bader charge is not an oxidation state: in a salt it's usually smaller, and in an alloy it also counts how the atoms share the space.", "Our own script averages the atoms' charges, and gives any maximum of the density on a bond between two like atoms of a non-metal or metalloid to those atoms."], "caution": "The crystal's structure or ground state is in some doubt; see the notes after the results.", "values": {"mean_charges_e": {"Na": 0.87, "Pd": 0.2, "P": 0.5, "Se": -0.39}, "mean_basin_volumes_Å3": {"Na": 10.2, "Pd": 22.9, "P": 14.4, "Se": 32.3}}, "structure": {"cell": {"a": 7.478, "c": 13.017}, "sites": [["Na", "4a", 0, 0, 0.25], ["Pd", "4d", 0, 0.5, 0], ["P", "4b", 0, 0.5, 0.25], ["Se", "16l", 0.158, 0.658, 0.1377]], "relaxed_in": "r²SCAN+rVV10", "starting_structure": "a calculated one, made by putting other elements into a structure from the Materials Project or the Crystallography Open Database and relaxing it with the learned potential PET-OMat"}, "ground_state": {"method": "r²SCAN+rVV10", "program": "our DFT code", "energy_above_hull_meV_per_atom": 15, "magnetic_order": "none"}, "notes_on_the_results": {"notes": ["The basins leave out 3% of the cell, where the density is under 0.001 electrons per bohr³.", "The remaining notes are on the crystal's structure and ground state.", "At its size, the gap in r²SCAN+rVV10 is typically 20 to 40% too narrow, by our tests, and can be under half the real one."]}, "run_times": {"this_property": ["Our DFT code, r²SCAN+rVV10 single point with Bader charges (14 atoms, 5×5×5 k-mesh): 58 s on 4 vCPUs (Intel Xeon)."]}}